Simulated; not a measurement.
{"property": "capture of carriers at a defect's level", "host": "monoclinic HfO₂", "formula": "HfO2", "space_group": "P2_1/c", "defect": "Sn on a site of Hf next to an interstitial F", "symbol": "Sn_Hf–F_i", "level": "(-1/-2)", "method": "Every value is calculated by DFT, and not measured, in our plane-wave PAW DFT code. Each is under its method's name: the screened hybrid HSE06; DD-r²SCAN, which is r²SCAN with a share of 1/ε∞ = 0.22 of unscreened exact exchange; the middle-range hybrid HISS; or plain r²SCAN, whose gap is too narrow. The cell has 144 sites, on r²SCAN's lattice, with one mean-value k-point and smooth cutoffs centred on 510 eV (HSE06 and HISS) and 570 eV (DD-r²SCAN and r²SCAN). Each charge's start came from a search of many sites, shapes and spins in r²SCAN and HSE06, on an earlier build. HSE06 relaxed those starts. To find two states that a downhill path joins, one charge's structure is then given the other charge and relaxed. Each method relaxed both states at those spins, and followed each along the line through the minima, with closed shells kept unpolarised. Lower electronic states were searched for at both minima's structures, and not at the other points. The points take a looser SCF tolerance than the default, which moved a test's energy by under 0.2 meV. Where the carrier leaves its orbital on the defect, the difference of the two curves is extended as a straight line. Levels have Kumagai and Oba's correction (Phys. Rev. B 89, 195205), and count from that method's own band edges. The ions beyond the cell are added, as a second vibration that a point charge displaces, to the relaxation energies, Huang–Rhys factors, light, barriers and cross-sections. Cross-sections follow Alkauskas, Yan and Van de Walle (Phys. Rev. B 90, 075202), on each method's anharmonic curves. All take HSE06's electron–phonon coupling with the bands within 26 meV of the edge, uncorrected for the cell's charge, and a point charge's Sommerfeld factor at HSE06's harmonic mean mass. That analysis is by our own code. There is no spin–orbit coupling, dispersion term, vibrational entropy or narrowing of the gap by vibrations.", "lab_check": {"result": "This kind missed most of the marks that were set before it was compared with measurements. Only its levels passed. The figures are HSE06's, mostly for Si, Ge and GaN, and no gate oxide or silicon nitride was checked.", "levels": "Passed in HSE06 and DD-r²SCAN, and missed in the other two. 55 of 57 were found, and missed by 0.13 eV on average (10% of the gap), and by up to 0.67. DD-r²SCAN's missed by 0.13, HISS's by 0.18 and r²SCAN's by 0.28. Differences within a host missed by 0.14 eV, which is 90% of their mean size, though those over 0.2 eV had the right sign in 93% of pairs. The only three in oxides (Ga₂O₃ and ZnO) were all about 0.4 eV too shallow (34 to 71% of their depth). HSE06's gaps of GaN and AlN are 8% too narrow, and the other hybrids' 5 to 16% too wide. Oxides' gaps may be further off.", "relaxation_energies": "Missed. 20 were too large by 0.17 eV on average (53% of the measured mean), as an offset and not a factor, and the other hybrids' were larger still. In GaN about 0.07 eV of that comes from how the measured ones are defined. Changes within a host were good to 28%, and those over 0.1 eV had the right sign in 96% of pairs. Ten phonon energies were 37% too low, largely as they leave out the ions beyond the cell.", "light": "Missed. All 16 energies were too low, by 0.45 eV on average (17%; DD-r²SCAN's missed by 12% and HISS's by 11%) and by up to 1.3 in ZnO, though changes over 0.2 eV within a host all had the right sign. Ten widths in GaN were within 11% on average, but their order was unreliable.", "cross_sections": "Missed badly. 30 of 44 got a value. The 16 that release under three times their relaxation energy were off by a median factor of 10, and by up to 10⁵. The other 14 were off by a median factor of about 6,000, and by up to 10¹⁰ or more, nearly all too low, as were all 7 at attractive centres.", "barriers": "Missed. The cross-sections' own had a value for only 11, which missed by 0.02 eV on average, or as much as their size. Of the 16 classical barriers on the curves, 8 were under 0.1 eV, and the rest were 0.12 to 2.3 eV. So a high barrier or a small cross-section here doesn't show that the real capture is slow."}, "known_error": "A random sample, of 69 levels of 25 defects, was repeated in HSE06 in a cell about twice as large, at one k-point. In gaps over 2 eV the levels moved by 0.3% of the gap on average, the relaxation energies by 1.5% of their mean and the barriers by 5% of theirs. In narrower gaps those were 1.3%, 7% and 27%, the last mostly in a few cases. Cross-sections typically moved under twofold, but at worst by over 10⁵ (in Ge). By the later, fuller set of those repeats, about one in nine distances between the minima, and one in seven Huang–Rhys factors, moved by 10% or more. Searching 26 crossings in all coordinates changed their barriers by about 20% of their mean, and lowered 5 by over 0.1 eV. In a small cell, VASP's HSE06 repeated 172 sums of the two relaxation energies to 0.3% of their mean in the wider gaps, and to 0.5% in the narrower. In one more it ended in another electronic state, and was 55% higher. A barrier that rests on an extended curve is rough. Searching 61 defects again, with three times the random moves, found a lower state at 7 of their 183 stable charges (4%).", "definitions": "Q is the mass-weighted distance along the straight line from the higher charge's minimum (x = 0) to the lower's (x = 1). A charge's relaxation energy is its energy at the other's structure above its own minimum. Its phonon energy is from the cell's curvature along Q about that minimum, and its Huang–Rhys factor counts the phonons in its relaxation. A barrier on the curves is the least classical energy at which the two states meet, with the carrier at its band's edge. Tunnelling or a crossing off the line can make a real activation energy far lower, and a repulsive centre's field adds to it. Marcus's is (released − λ)²/4λ, for the mean relaxation energy λ, where the two are within twofold. A capture is inverted if it releases more than the final charge's relaxation energy. Light's energies are vertical ones, between the level and that band's edge. They're given where they lie in the gap and both charges keep the carrier on the defect, and don't show that it glows. A width is at half height, for a Gaussian. It takes one vibration along the line for all those in the cell, and so is narrower than they would give wherever soft and stiff ones both take part. A cross-section is for direct capture by many phonons alone, into one final structure, and is the coefficient over √(3kT/m), with the density-of-states mass. It leaves out capture through excited or hydrogen-like states, other vibrations, Auger capture and light, so a real one can be far larger. The carrier is taken to be in its band, though many oxides trap holes by themselves. A host's atom between the sites, with an empty site beside it, has sometimes just swung aside by about 1 Å, with its bonds whole. A small v is a vacancy.", "notes_with_values_in_HSE06_unless_they_name_another_method": ["In this host HSE06 traps a hole with no defect, about 0.11 eV from its band's edge. So a defect binds one only by as much as its level is deeper than that.", "Some of these results are doubtful; see the notes after them."], "band_gap_eV": {"HSE06": 5.72, "DD-r²SCAN": 6.58, "HISS": 6.58, "r²SCAN": 4.59}, "level_above_valence_band_eV": {"HSE06": 5.18, "DD-r²SCAN": 5.75, "HISS": 5.98, "r²SCAN": 4.38}, "distance_between_the_minima_u½Å": {"HSE06": 2.55, "DD-r²SCAN": 2.81, "HISS": 3.03, "r²SCAN": 2.23}, "longest_move_of_an_atom_Å": {"HSE06": 0.25, "DD-r²SCAN": 0.28, "HISS": 0.32, "r²SCAN": 0.2}, "part_of_each_relaxation_energy_from_ions_beyond_the_cell_eV": 0.28, "states": [{"charge": -1, "net_spin_μB": 0, "structure_in_HSE06": "One Sn lies on a 7-fold site of Hf, with 7 O at 2.01 to 2.42 Å. One F lies between the sites, with 3 Hf at 2.13 to 2.66 Å and 7 O at 2.26 to 2.72 Å. Those two atoms are 4.34 Å apart.", "relaxation_energy_eV": {"HSE06": 1.37, "DD-r²SCAN": 1.49, "HISS": 1.58, "r²SCAN": 1.21}, "phonon_energy_meV": {"HSE06": 41, "DD-r²SCAN": 39, "HISS": 38, "r²SCAN": 42}, "Huang_Rhys_factor": {"HSE06": 30.0, "DD-r²SCAN": 34.0, "HISS": 37.0, "r²SCAN": 25.0}}, {"charge": -2, "net_spin_μB": 1, "structure_in_HSE06": "One Sn lies on a 7-fold site of Hf, with 7 O at 2.08 to 2.50 Å. One F lies between the sites, with 3 Hf at 2.16 to 2.42 Å and 6 O at 2.24 to 2.56 Å. Those two atoms are 4.53 Å apart.", "relaxation_is_a_rough_one_from_an_extended_curve_in": "HSE06, DD-r²SCAN, HISS and r²SCAN", "relaxation_energy_eV": {"HSE06": 1.1, "DD-r²SCAN": 1.18, "HISS": 1.28, "r²SCAN": 0.97}, "phonon_energy_meV": {"HSE06": 34, "DD-r²SCAN": 33, "HISS": 32, "r²SCAN": 34}, "Huang_Rhys_factor": {"HSE06": 27.0, "DD-r²SCAN": 31.0, "HISS": 35.0, "r²SCAN": 24.0}}], "electron_capture": {"reaction": "Sn_Hf–F_i(-1) + e⁻ → Sn_Hf–F_i(-2)", "centre": "repulsive", "energy_released_eV": {"HSE06": 0.54, "DD-r²SCAN": 0.83, "HISS": 0.6, "r²SCAN": 0.2}, "barrier_rests_on_an_extended_curve_in": "HSE06, DD-r²SCAN and r²SCAN", "barrier_on_the_curves_eV": {"HSE06": 0.09, "DD-r²SCAN": 0.03}, "Marcus's_barrier_eV": {"HSE06": 0.1, "DD-r²SCAN": 0.05, "HISS": 0.12, "r²SCAN": 0.18}, "absorbed_light_that_frees_the_carrier_eV": {"HSE06": 1.91, "DD-r²SCAN": 2.32, "HISS": 2.18, "r²SCAN": 1.41}, "direct_multiphonon_cross_section_at_300_K_cm²": {"HSE06": 2.4e-17, "DD-r²SCAN": 2.1e-16, "HISS": 1e-17, "r²SCAN": 7e-19}, "its_range_among_the_hybrids_in_decades": 1.3, "in_HSE06": {"coupling_eV_per_u½Å": 0.059, "coupling_taken_at": "Sn_Hf–F_i(-2)", "Sommerfeld_factor_at_300_K": 0.009, "coefficient_at_300_K_cm³_per_s": 2.2e-10, "cross_section_cm²": {"150 K": 2.6e-18, "450 K": 7.5e-17}, "its_activation_energy_near_300_K_eV": 0.08}}, "hole_capture": {"reaction": "Sn_Hf–F_i(-2) + h⁺ → Sn_Hf–F_i(-1)", "centre": "attractive", "energy_released_eV": {"HSE06": 5.18, "DD-r²SCAN": 5.75, "HISS": 5.98, "r²SCAN": 4.38}, "barrier_on_the_curves_eV": {"HSE06": "over 2.5", "DD-r²SCAN": "over 2.5", "HISS": "over 2.5"}, "Marcus's_barrier_eV": {"HSE06": "over 2.5", "DD-r²SCAN": "over 2.5", "HISS": "over 2.5", "r²SCAN": 2.48}, "emitted_light_eV": {"HSE06": 3.81, "DD-r²SCAN": 4.27, "HISS": 4.39, "r²SCAN": 3.17}, "its_width_at_0_K_eV": {"HSE06": 0.59, "DD-r²SCAN": 0.59, "HISS": 0.6, "r²SCAN": 0.58}, "doubts_on_the_cross_section": "In HSE06 the capture releases over three times its relaxation energy, where one vibration gives far too little, and other routes usually take over. An attractive centre often captures much faster through its hydrogen-like states.", "direct_multiphonon_cross_section_at_300_K_cm²": {"HSE06": "under 1e-24", "DD-r²SCAN": "under 1e-24", "HISS": "under 1e-24", "r²SCAN": "under 1e-24"}, "in_HSE06": {"coupling_eV_per_u½Å": 0.0054, "coupling_taken_at": "Sn_Hf–F_i(-2)", "Sommerfeld_factor_at_300_K": 30.0}}, "agreement_between_methods": {"the_level_lies": {"in the gap's upper half": "HSE06, DD-r²SCAN, HISS and r²SCAN"}, "the_lower_barrier_on_the_curves_is": {"the electron's": "HSE06, DD-r²SCAN, HISS and r²SCAN"}, "the_electron's_capture_is": {"not inverted": "HSE06, DD-r²SCAN, HISS and r²SCAN"}, "the_hole's_capture_is": {"inverted": "HSE06, DD-r²SCAN, HISS and r²SCAN"}, "range_of_λ_among_the_hybrids_as_percent_of_its_mean": 15}, "atoms_in_HSE06": {"orbital_that_takes_the_carrier": "By Löwdin's projections at x = 0.5 and one k-point, which can make like atoms differ, it has 44% on Sn1 (mostly s) and 6% on O4 (mostly p), and 4% on the half of the atoms that is furthest from the defect.", "bonds_and_near_distances_that_change_most_Å_from_-1_to_-2": ["O4–Sn1 2.094 → 2.350", "Hf4–F1 2.852 → 3.097", "Hf3–F1 2.657 → 2.419", "O6–Sn1 2.228 → 2.377", "Hf6–O4 2.290 → 2.146", "O2–Sn1 2.030 → 2.173"], "columns": "atom | place at x = 0, in Å from the defect's middle | move to x = 1, in Å | moments at x = 0 and 1, in μB | Bader charges likewise", "nearest_atoms": ["Sn1 | 1.57 -1.29 -0.76 | 0.04 0.04 0.00 | 0.00 0.40 | 2.62 2.10", "F1 | -1.57 1.29 0.76 | -0.23 0.04 -0.06 | 0.00 0.00 | -0.81 -0.82", "O1 | 3.26 -2.34 -0.50 | 0.12 0.00 0.02 | 0.00 0.08 | -1.35 -1.35", "O2 | 0.07 -0.22 0.10 | -0.07 0.06 0.10 | 0.00 0.07 | -1.36 -1.38", "O3 | 2.67 0.24 -1.54 | 0.01 0.12 0.01 | 0.00 0.06 | -1.35 -1.35", "O4 | 0.86 -2.65 -2.18 | -0.09 -0.15 -0.13 | 0.00 0.08 | -1.38 -1.38", "Hf1 | -0.73 1.34 -1.20 | -0.02 0.00 0.01 | 0.00 0.00 | 2.79 2.79", "O5 | 2.31 -0.57 1.12 | 0.02 0.01 0.04 | 0.00 0.02 | -1.36 -1.36", "O6 | 0.42 -2.81 0.40 | -0.09 -0.06 0.03 | 0.00 0.04 | -1.40 -1.39", "Hf2 | -1.21 3.44 1.33 | -0.01 0.01 0.00 | 0.00 0.00 | 2.78 2.78", "O7 | -2.59 2.39 2.45 | 0.01 0.04 0.04 | 0.00 0.00 | -1.34 -1.34", "O8 | -1.78 3.10 -0.71 | 0.02 0.04 -0.04 | 0.00 0.00 | -1.35 -1.35", "O9 | 0.52 2.43 0.38 | -0.06 -0.01 0.01 | 0.00 0.00 | -1.40 -1.41", "O10 | 0.32 -0.14 -2.49 | -0.04 0.03 -0.04 | 0.00 0.04 | -1.39 -1.39", "Hf3 | -3.97 0.96 1.85 | 0.06 0.01 -0.02 | 0.00 0.00 | 2.78 2.78", "Hf4 | 1.07 0.92 1.78 | -0.01 -0.01 0.01 | 0.00 0.01 | 2.77 2.76", "Hf5 | -1.16 -1.66 1.38 | 0.01 0.00 -0.01 | 0.00 0.02 | 2.77 2.76", "Hf6 | 1.95 -4.26 -3.41 | -0.03 0.01 0.00 | 0.00 0.01 | 2.76 2.76"]}, "curves_in_HSE06": {"columns": "x | Q in u½Å | the cell's energy in eV above its own minimum, of Sn_Hf–F_i(-1) | of Sn_Hf–F_i(-2). Brackets mark a point that the curve leaves out, as one charge's electrons are changing their state there or before it, and a dash one that wasn't obtained.", "points": ["-1.25 | -3.18 | 2.637 | –", "-0.95 | -2.43 | 1.430 | –", "-0.65 | -1.66 | 0.626 | –", "-0.34 | -0.87 | 0.160 | (0.982)", "0.00 | 0.00 | 0.000 | (0.735)", "0.25 | 0.64 | 0.077 | 0.464", "0.50 | 1.27 | 0.293 | 0.218", "0.75 | 1.91 | 0.634 | 0.056", "1.00 | 2.55 | 1.085 | 0.000", "1.40 | 3.56 | 2.009 | 0.144", "1.81 | 4.61 | 3.206 | 0.600", "2.24 | 5.70 | 4.687 | 1.399", "2.69 | 6.85 | 6.497 | 2.602"]}, "host_crystal": {"primitive_cell_Å": ["5.1136 0.0000 -0.0068", "0.0000 5.1816 0.0000", "-0.8647 0.0000 5.2237"], "supercell_matrix": [[-1, 2, -1], [1, 2, 1], [2, -1, -1]], "nearest_image_Å": 12.4, "means_over_directions_in_r²SCAN": {"optical_permittivity": 4.55, "static_permittivity": 17.6, "mean_longitudinal_optical_phonon_meV": 83}, "masses_of_one_band_and_valley_in_HSE06": {"electron": {"density_of_states": 1.6, "harmonic_mean": 1.3}, "hole": {"density_of_states": 3.1, "harmonic_mean": 2.7}}}, "notes_on_the_results": {"notes_with_values_in_HSE06_unless_they_name_another_method": ["This Sn_Hf–F_i(-2) lies 0.34 eV above the lowest that was found at that charge, and so is metastable. The level between the two charges' lowest states is at 4.83 eV from the valence band's edge.", "Sn_Hf–F_i(-2) is never the lowest charge (a negative U), by at least 0.30 eV: -1 and -3 are equal at 4.54 eV from the valence band's edge."]}, "run_times": ["HSE06 relaxation and search for lower electronic states in our DFT code, 4 runs (145 atoms): 32 to 51 s each on one H100.", "HSE06 in our DFT code: both charges' relaxations, the points of both curves, and the searches for lower electronic states (145 atoms): 229 s on one H100.", "HSE06 relaxation of the perfect supercell, and band edges in the primitive cell, in our DFT code (144 atoms): 19 s on one H200.", "HSE06 electron–phonon couplings with the band edges in our DFT code (145 atoms): 172 s on one H100.", "DD-r²SCAN in our DFT code: both charges' relaxations, the points of both curves, and the searches for lower electronic states (145 atoms): 339 s on one H100.", "DD-r²SCAN relaxation of the perfect supercell, and band edges in the primitive cell, in our DFT code (144 atoms): 26 s on one H200.", "HISS in our DFT code: both charges' relaxations, the points of both curves, and the searches for lower electronic states (145 atoms): 254 s on one H100.", "HISS relaxation of the perfect supercell, and band edges in the primitive cell, in our DFT code (144 atoms): 49 s on one H200.", "r²SCAN in our DFT code: both charges' relaxations, the points of both curves, and the searches for lower electronic states (145 atoms): 1,141 s on 32 vCPUs (Intel Xeon 6975P-C).", "r²SCAN relaxation of the perfect supercell, and band edges in the primitive cell, in our DFT code (144 atoms): 21 s on 32 vCPUs (AMD EPYC)."]}